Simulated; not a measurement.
{"formula": "Y2Ni2Ir5", "space_group": "R-3m", "property": "electric field gradients and quadrupole couplings", "method": {"name": "r²SCAN", "program": "our DFT code", "known_error": "These runs use's own PAW data, which differ from the ground state's."}, "notes": ["The gradients are for atoms at rest. Vzz is the tensor's principal value of largest size. A coupling is the size of eQVzz/h, for the isotope's tabulated quadrupole moment Q (Stone, IAEA, INDC(NDS)-0833, 2021). A site's number counts its element's sites in the structure's order.", "Spin–orbit coupling is left out, which can move the gradients at and beside Ir. In our tests it moved some heavy elements' by next to nothing, and Bi's in Bi₂Se₃ by over half."], "caution": "Some of these results are doubtful; see the notes after them.", "structure": {"cell": {"a": 5.237, "c": 37.224}, "sites": [["Y", "6c", 0, 0, 0.3523], ["Y", "6c", 0, 0, 0.4498], ["Ni", "6c", 0, 0, 0.1125], ["Ni", "6c", 0, 0, 0.2205], ["Ir", "3a", 0, 0, 0], ["Ir", "9d", 0.5, 0, 0.5], ["Ir", "18h", 0.1655, 0.8345, 0.7257]], "relaxed_in": "r²SCAN", "starting_structure": "a guess, made by putting other elements into another crystal's structure, and relaxing or resizing it with learned potentials"}, "values": {"sites": {"Y1": {"Vzz_1e21_V_per_m2": 1.82, "asymmetry": 0.0}, "Y2": {"Vzz_1e21_V_per_m2": 4.2, "asymmetry": 0.0}, "Ni1": {"Vzz_1e21_V_per_m2": 0.24, "asymmetry": 0.0, "isotope": "61Ni", "quadrupole_coupling_size_MHz": 0.945, "highest_NQR_line_MHz": 0.473}, "Ni2": {"Vzz_1e21_V_per_m2": -1.34, "asymmetry": 0.0, "isotope": "61Ni", "quadrupole_coupling_size_MHz": 5.23, "highest_NQR_line_MHz": 2.61}, "Ir1": {"Vzz_1e21_V_per_m2": -16.3, "asymmetry": 0.0, "Vzz_axis": "along c", "isotope": "191Ir", "quadrupole_coupling_size_MHz": 321, "highest_NQR_line_MHz": 161}, "Ir2": {"Vzz_1e21_V_per_m2": -19.6, "asymmetry": 0.22, "Vzz_axis": "at right angles to c", "isotope": "191Ir", "quadrupole_coupling_size_MHz": 387, "highest_NQR_line_MHz": 195}, "Ir3": {"Vzz_1e21_V_per_m2": -20.8, "asymmetry": 0.07, "Vzz_axis": "at 41° to its shortest bond (to Ni)", "isotope": "191Ir", "quadrupole_coupling_size_MHz": 411, "highest_NQR_line_MHz": 206}}}, "ground_state": {"method": "r²SCAN", "program": "our DFT code", "energy_above_hull_meV_per_atom": 0, "magnetic_order": "none"}, "notes_on_the_results": {"notes": ["By Löwdin's projections in our DFT code, Ir1's d orbitals hold 7.98 electrons, and dxy + dx²−y² − (dxz + dyz)/2 − dz² is +0.29, with z along the axis of Vzz; Ir2's d orbitals hold 8.00 electrons, and dxy + dx²−y² − (dxz + dyz)/2 − dz² is +0.24, with z along the axis of Vzz; Ir3's d orbitals hold 7.99 electrons, and dxy + dx²−y² − (dxz + dyz)/2 − dz² is +0.25, with z along the axis of Vzz. These counts move charge from anions to cations, so they compare only between sites with like neighbours, and to about 0.03 electron. A positive imbalance makes Vzz more positive, but uneven p orbitals, which aren't counted, often outweigh it.", "The gradient at Ir1, Ir2 and Ir3 is less sure than the known error says.", "The gradient at Ni1 and Ni2 is less sure than the known error says. In our repeats of gradients over 0.3 × 10²¹ V/m² that passed our other checks, our DFT code's and VASP's sizes differed by over a quarter at 17 of 48 sites of Ni, against 4% of the sites of most other elements.", "At Y1, Y2, Ni1 and Ni2, a coarser mesh of k-points may change the gradient by up to a quarter, or by 0.04 × 10²¹ V/m² where it is small."]}, "run_times": {"this_property": ["Our DFT code, r²SCAN single point with electric field gradients (18 atoms, 722 k-points): 87 s on 4 vCPUs (Intel Xeon).", "Our DFT code, r²SCAN single point with electric field gradients on a coarser k-mesh as a check (18 atoms, 392 k-points): 2.2 min on 4 vCPUs (Intel Xeon).", "Our DFT code, r²SCAN single point (18 atoms, 392 k-points): 38 s on 16 vCPUs (Intel Xeon).", "Together these used 25 vCPU-minutes."]}}